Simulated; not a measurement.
{"formula": "CuBr", "space_group": "P4/nmm", "property": "effective masses", "method": {"name": "r²SCAN+rVV10 without spin–orbit coupling or phonons, as the bare bands' conductivity masses, averaged over each edge's carriers at 300 K", "program": "The DFT code and BoltzTraP2 26.3.1"}, "notes": ["A carrier's mass is the harmonic mean over directions.", "The distance to the next band is the least at one k-point, among the states within 0.1 eV of the edge.", "Spin–orbit coupling splits a degenerate valence top, and can make the holes' density-of-states mass lighter.", "The remaining notes are on the crystal's structure and ground state.", "Another structure of this formula, one from Alexandria in space group I4/m, lies 29 meV per atom below the crystal.", "r²SCAN binds monovalent Cu in halides too weakly against divalent Cu and the metal, by 0.3 to 0.5 eV for each Cu atom in our tests against measurement. So it makes the real CuCl, CuBr and CuI unstable, and halides with less Cu too stable.", "r²SCAN+rVV10 puts Cu's and Ag's filled d levels too high, so such a compound's gap is typically 1 to 2 eV too narrow, and can close."], "caution": "Some of these results are doubtful; see the notes after them.", "values": {"electron_mass_mₑ": 0.27, "electron_masses_by_direction_mₑ": {"in the ab plane": 0.26, "along c": 0.3}, "electron_density_of_states_mass_mₑ": 0.27, "effective_density_of_conduction_states_at_300_K_per_cm3": 3.4e+18, "conduction_bottom_at": "Γ", "distance_to_the_next_conduction_band_eV": 2.87, "hole_mass_mₑ": 1.5, "hole_masses_by_direction_mₑ": {"in the ab plane": 1.3, "along c": 2.1}, "hole_density_of_states_mass_mₑ": 3.0, "effective_density_of_valence_states_at_300_K_per_cm3": 1.3e+20, "valence_top_at": "Γ", "distance_to_the_next_valence_band_eV": 0.0}, "measured": ["Measured on CuBr (zincblende, F-43m): electron mass 0.2 m_e.", "Measured on CuBr (cubic (Td), F-43m): electron mass 0.25 m_e (single crystal).", "Measured on CuBr (F-43m): electron mass 0.21 m_e (quoted handbook value).", "Measured on CuBr (phase not stated): electron mass 0.21 m_e (weighted average over directions).", "Measured on CuBr (F-43m): hole mass 1.4 m_e (from emission band temperature shift, exciton-electron collision emission).", "Measured on CuBr (F-43m): hole mass 1.4 m_e.", "Measured on CuBr (F-43m): hole mass 1.4 m_e (weighted average)."], "structure": {"origin_choice": 2, "cell": {"a": 3.821, "c": 5.845}, "sites": [["Cu", "2a", 0.75, 0.25, 0], ["Br", "2c", 0.25, 0.25, 0.2744]], "relaxed_in": "r²SCAN+rVV10", "starting_structure": "a calculated one from the Materials Project"}, "ground_state": {"method": "r²SCAN+rVV10", "program": "dft", "energy_above_hull_meV_per_atom": 50, "magnetic_order": "none"}, "notes_on_the_results": {"notes": ["Two bands meet at the valence top, to within 5 meV.", "The gap of these bands, 1.32 eV, is well under HSE06's with spin–orbit coupling, 2.46, so a light band's mass is probably too light."], "on_the_method": {"known_error": "These bands' gap is far from HSE06's, which our tests don't cover, and a light band's mass can then be off by a factor of two or more."}}, "run_times": {"this_property": ["r²SCAN+rVV10 single point with band energies, 6 runs (4 atoms, 100 k-points): from 6 s (bands at 46 k-points) to 10 s (bands at 320 k-points) on 4 vCPUs, summing to 49 s.", "BoltzTraP2, band interpolation and Boltzmann transport (4 atoms, 5 bands, 529 irreducible k-points): 38 s on 4 vCPUs (AMD EPYC).", "Together these used 5.8 vCPU-minutes."]}}